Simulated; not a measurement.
{"formula": "K2SnSb2Se6", "space_group": "P-3", "property": "refractive index and optical absorption", "method": {"name": "r²SCAN+rVV10 by independent particles, moved to HSE06's gap, without excitons, local fields, phonons or spin–orbit coupling", "program": "dft", "known_error": "In our tests on 54 crystals with direct gaps over 1.2 eV, it missed the refractive index measured below the gap by 3% on average, while Abbe numbers were about a quarter too high, and absorption near the edge was often only half the measured."}, "notes": ["Local fields, which are strong in a molecule or a molecular ion, would lower the index most along its bonds, and can halve the birefringence. If p, d or f levels of Sb form a band edge, spin–orbit coupling mixes them, which can brighten a weak or forbidden transition, though not one that parity forbids.", "The onsets share the error of HSE06's gap. In our tests on 150 semiconductors to which it gave 1 to 4 eV, HSE06 missed the measured gap by 0.3 eV on average, and was up to about 1 eV too narrow in ionic ones.", "Coordinates of k are in the reciprocal axes of the conventional cell.", "The remaining notes are on the crystal's structure and ground state.", "Without spin–orbit coupling, a narrow gap in r²SCAN+rVV10 of a compound of Sb, Te, Hg or Tl can be too wide as well as too narrow."], "caution": "Some of these results are doubtful; see the notes after them.", "structure": {"cell": {"a": 7.176, "c": 7.472}, "sites": [["K", "2d", "1/3", "2/3", 0.429], ["Sn", "1a", 0, 0, 0], ["Sb", "2d", "1/3", "2/3", 0.962], ["Se", "6g", 0.0807, 0.3283, 0.7748]], "relaxed_in": "r²SCAN+rVV10", "starting_structure": "a calculated one, made by putting other elements into a structure from the Materials Project or the Crystallography Open Database and relaxing it with the learned potential PET-OMat"}, "values": {"refractive_index_at_long_wavelengths": 2.73, "electronic_permittivity": 7.47, "refractive_index_at_589_nm": 3.15, "refractive_index_at_589_nm_by_polarisation": {"across c": 3.39, "along c": 2.62}, "birefringence_at_long_wavelengths": 0.394, "birefringence_at_589_nm": 0.763, "abbe_number": null, "onset_of_direct_absorption_at_1_per_μm_eV": 1.68, "onset_above_band_gap_eV": 0.45, "onset_of_direct_absorption_at_10_per_μm_eV": 2.22, "direct_absorption_at_589_nm_per_μm": 3.8, "efficiency_of_an_ideal_solar_cell_0.5_μm_thick_by_direct_absorption_percent": 19.3}, "ground_state": {"method": "r²SCAN+rVV10", "program": "dft", "energy_above_hull_meV_per_atom": 8, "magnetic_order": "none"}, "notes_on_the_results": {"notes": ["Every transition is moved up by 0.38 eV, which makes the least direct gap 1.66 eV, as in HSE06. The band gap in HSE06 is 1.23 eV, and without phonons nothing is absorbed between the two.", "The transition across r²SCAN+rVV10's least direct gap, at a point near k = (0.08, 0, 0), is weak: its Kane energy 2|p|²/m is 0.07 eV, as a mean over polarisations (0.01 across c and 0.20 along c). The first transition at that point whose mean Kane energy is 1 eV or more lies 1.59 eV higher.", "The polarisations' onsets lie close together: their spread, from where one reaches 1 per μm to where all do, is 0.01 eV.", "Up to 9 eV, the mean ε₂, smoothed by 0.1 eV, has peaks of 1.9 at 1.8 eV, 3.0 at 2.7 eV, 14 at 4.1 eV and 8.4 at 6.2 eV.", "Light of 589 nm lies above the direct gap, so the index there is the real part of a complex one, which we haven't tested and which can change fast with the wavelength. The mean index rises by 0.4716 from 656 to 486 nm, for an Abbe number of 4.6, which doesn't count, since the crystal absorbs at or near those wavelengths.", "Sunlight (AM1.5G) offers 38.5 mA/cm² above the band gap of 1.23 eV, of which a film 500 nm thick on a mirror, with no reflection at its front, absorbs 22.7 by direct transitions. With only the radiative loss of a perfect absorber with that gap, a film's efficiency would be 19.3%. With so indirect a gap a real film also absorbs with a phonon's help, as silicon does, and could be far more efficient."]}, "run_times": {"this_property": ["HSE06 single point with band energies (11 atoms, 4×4×4 k-mesh, bands at 2 k-points): 29 s on 16 vCPUs (AMD EPYC).", "r²SCAN+rVV10 single point with independent-particle optics (11 atoms, 5×5×5 k-mesh, 138 bands, k·p interpolation between the k-points): 88 s on 4 vCPUs (Intel Xeon).", "r²SCAN+rVV10 single point with independent-particle optics (11 atoms, 5×5×5 k-mesh, 1 k-point for the optics, 18 empty bands): 49 s on 4 vCPUs (Intel Xeon).", "Together these used 17 vCPU-minutes."]}}